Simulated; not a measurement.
{"formula": "BaNi2Ge2", "space_group": "Cmcm", "property": "Bader charges", "method": {"name": "r²SCAN, with Bader's analysis of the density", "program": "our DFT code", "known_error": "In our tests on over 100 crystals, our DFT code's and VASP's mean charges of an element differed by 0.01 e in the median, and by about 0.3 e at most, in perchlorates, where our DFT code's match a calculation with all the electrons."}, "notes": ["A Bader charge is not an oxidation state: in a salt it's usually smaller, and in an alloy it also counts how the atoms share the space.", "Our own script averages the atoms' charges, and gives any maximum of the density on a bond between two like atoms of a non-metal or metalloid to those atoms.", "Electrons between the atoms, as in an electride, count as an atom's unless the density has a maximum there."], "values": {"mean_charges_e": {"Ba": 1.29, "Ni": -0.3, "Ge": -0.35}, "mean_basin_volumes_Å3": {"Ba": 27.4, "Ni": 15.2, "Ge": 22.5}}, "structure": {"cell": {"a": 6.533, "b": 5.517, "c": 11.392}, "sites": [["Ba", "4c", 0, 0.2087, 0.25], ["Ni", "8e", 0.2033, 0, 0], ["Ge", "8f", 0, 0.306, 0.5741]], "relaxed_in": "r²SCAN", "starting_structure": "a calculated one from the Open Quantum Materials Database"}, "ground_state": {"method": "r²SCAN", "program": "our DFT code", "energy_above_hull_meV_per_atom": 0, "magnetic_order": "none"}, "notes_on_the_results": {"notes": ["The remaining notes are on the crystal's structure and ground state.", "An estimate puts this formula's other structure higher. It rests on a stored DFT result in our DFT code's r²SCAN+rVV10, shifted by a fit to the scale of our DFT code's r²SCAN. Only the shift depends on a structure that a learned potential relaxed."]}, "run_times": {"this_property": ["Our DFT code, r²SCAN single point with Bader charges (10 atoms, 486 k-points): 83 s on 4 vCPUs (Intel Xeon)."]}}